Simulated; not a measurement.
{"formula": "BaTi2O5", "space_group": "Pnma", "property": "point defect", "of": {"defect": "O vacancy", "site": ["O", "4c", 0.2654, 0.25, 0.7201]}, "method": {"name": "r²SCAN supercell at one k-point, searched from several starting structures in PBEsol, corrected for its size, and set against HSE06's band edges", "program": "VASP 6.6.1, with our DFT code for the band edges and the permittivity, and pydefect 0.10.1 for the correction", "known_error": "Seven anion vacancies' levels were 0.6 eV from measured ones on average; formation energies were 0.5 eV off for Schottky and Frenkel pairs, nearly all in halides, and a like calculation of neutral oxygen vacancies was 0.8 eV off."}, "notes": ["The remaining notes are on the crystal's structure and ground state.", "In a wide-gap oxide of Ti, V, Nb, Ta, Mo or W, the gap in r²SCAN is typically 0 to 15% below the measured edge of absorption, by our tests."], "caution": "Some of these results are doubtful; see the notes after them.", "values": {"host_band_gap_eV": 4.54, "stable_charges": [2, 1, 0], "further_charges_may_be_stable": true, "transition_levels": [{"charges": "+2/+1", "above_valence_band_eV": 3.72, "below_conduction_band_eV": 0.82, "kind": "electron localised at the defect"}, {"charges": "+1/0", "above_valence_band_eV": null, "below_conduction_band_eV": null}], "formation_energy_with_fermi_level_at_valence_band_top_eV": {"+2": -5.85, "+1": -2.13, "0": 2.4}, "formation_energy_with_fermi_level_in_mid_gap_eV": -1.31, "growth_for_these_energies": {"favours_the_defect": "most", "chemical_potentials_from_elements_at_0_K_eV": {"O": -3.88}, "in_equilibrium_with": ["solid BaTiO₃ from the Materials Project", "solid Ba₄Ti₁₂O₂₇ from the Materials Project"]}, "opposite_growth": {"chemical_potentials_from_elements_at_0_K_eV": {"O": -1.1}, "in_equilibrium_with": ["O₂ gas at 1000 K and 1 bar"], "adds_to_formation_energy_eV": 2.78}, "unpaired_electrons": {"+2": 0, "+1": 1, "0": 0}, "capture_of_a_carrier": {"charge_before": 1, "captures": "hole", "zero_phonon_line_eV": 3.72, "relaxation_energy_eV": 0.74, "mean_phonon_energy_meV": 85, "huang_rhys_factor": 8.7, "classical_barrier_to_nonradiative_capture_eV": 3.02, "emission_peak_if_radiative_eV": 2.98, "emission_width_at_300_K_eV": 0.61}}, "structure": {"cell": {"a": 10.304, "b": 3.919, "c": 10.913}, "sites": [["Ba", "4c", 0.05, 0.25, 0.177], ["Ti", "4c", 0.1468, 0.25, 0.5923], ["Ti", "4c", 0.2662, 0.25, 0.8974], ["O", "4c", 0.0996, 0.25, 0.9246], ["O", "4c", 0.1992, 0.25, 0.417], ["O", "4c", 0.2654, 0.25, 0.7201], ["O", "4c", 0.3258, 0.25, 0.0694], ["O", "4c", 0.4893, 0.25, 0.8508]], "relaxed_in": "r²SCAN", "starting_structure": "a calculated one from the Materials Project"}, "ground_state": {"method": "r²SCAN", "program": "our DFT code", "energy_above_hull_meV_per_atom": 1, "magnetic_order": "none"}, "notes_on_the_results": {"notes": ["Charges from +2 to 0 were calculated, in a supercell of 96 atoms whose images lie 10.3 Å apart. There, at one mean-value k-point, away from Γ, VASP relaxed nine defect structures with PBEsol, and then, with r²SCAN, the best at each charge that the defect held. A relaxation stops, often at its first step in the second functional, once it is predicted to gain under 4 meV more in the first or 8 meV in the second, and that gain is counted. One that runs out of steps may have up to 50 meV left. The size correction (after Kumagai and Oba) uses a static permittivity of 15 to 25 by axis. Of three sites it is on the one that is lowest at a charge of +2, by 0.04 and 0.93 eV in PBEsol. Its other charges were started only there, and on another site its levels may differ. Of the five sites that O has, only three were calculated.", "Aligned by the mean electrostatic potential, HSE06's valence-band top lies 0.69 eV below r²SCAN's, and its conduction-band bottom 0.57 eV above r²SCAN's, whose gap is 3.28 eV with the supercell's settings. Unless it is said below, a deep level stays put while those edges move, so its depth changes by that edge's shift.", "At the level (+2/+1) the electron is localised on a single Ti (one with 5 O neighbours). Its energy is taken from the orbital that it fills, in the distorted cell with that orbital empty, since r²SCAN would spread it out, and moves with the conduction-band bottom from r²SCAN to HSE06. The level (+1/0) isn't settled, since if the localised electron comes out too deep, it comes out too near the conduction band. The crossing (+2/0) doesn't depend on that, and lies 4.12 eV above the valence-band top.", "At a charge of +2, one O atom nearby moves 2.5 Å, into the empty site (so that the vacancy is then on that atom's site), and then has 2 Ti at 1.85 to 1.89 Å. At a charge of 0, its 2 nearest Ti (at first 1.85 to 1.93 Å away) move by under 0.05 Å on average. At a charge of +1 the defect has the localised electron. 59% of its orbital is on one Ti, with 15% in all on two more Ti nearby. The first Ti's 5 bonds to O, of 1.82 to 1.95 Å, lengthen by between 0.02 and 0.09 Å.", "These energies put the crystal 1 meV per atom above its competing phases of other formulas, which is within the functional's error, so it is taken as level with them, which narrows the chemical potentials' range or fixes them.", "At a charge of +1 the defect can capture a hole from the valence-band top, which frees 3.72 eV. The atoms then move, by 1.7 amu^½ Å in mass-weighted distance, and give 0.74 eV to phonons, so the emission peaks at 2.98 eV. Of that relaxation, 0.28 eV is the correction for the cell's size, mostly for the ions' polarisation beyond it. The motion and its forces are only those within the cell. By the forces that set off that motion, the phonons' mean energy is 85 meV, and so the Huang–Rhys factor is 8.7. That makes the band 0.59 eV wide at half its height in the cold, and 0.61 eV at 300 K. The two states' parabolas cross 3.0 eV up, which is the classical barrier to capture without light. Any error in HSE06's gap passes into these energies. Stiff modes rule the phonons' mean energy, so the Huang–Rhys factor is a lower bound. The hole is taken from its band's edge, though by this method it first traps itself in this crystal, by 0.64 eV, which would lower the zero-phonon line by as much. In our tests in GaN, this method's emission peaks were 0.15 to 0.9 eV too low.", "No run was made at a negative charge, since the search stops where PBEsol shows no level of the defect's own for more electrons, so such a state isn't ruled out.", "By this method an electron also traps itself in the perfect crystal, by perhaps 0.26 eV, so no more than the rest of its depth binds it to the defect.", "These numbers aren't settled, and are only for information. Counted from the valence-band top, the runs put the level (+1/0) at 4.53 eV.", "O₂ is taken as no richer than at 1000 K and 1 bar, and all else is at 0 K. With the Fermi level less than 2.92 eV above the valence-band top its energy is below zero, so it would form until it had pushed the Fermi level back.", "At a charge of +2 the vacancy has moved from the site that is named to a neighbouring one, which may be of another kind. Only the nearest neighbours are listed, so longer bonds may be left out. In such a compound of Ti, HSE06's gap may be too wide as well as too narrow, and the levels' depths err with it. The edges' error also passes into the formation energies of charged states, and of those with a shallow or localised carrier."]}, "run_times": {"this_property": ["Our DFT code, r²SCAN single point (32 atoms, 24 k-points): 22 s on 4 vCPUs (AMD EPYC).", "Our DFT code, HSE06 single point with band energies (32 atoms, 12 k-points, bands at 1 k-point): 1.8 min on 16 vCPUs (AMD EPYC).", "Our DFT code, r²SCAN single point with band energies (32 atoms, 48 k-points, bands at 4 k-points): 11 s on 16 vCPUs (AMD EPYC).", "Our DFT code, r²SCAN DFPT Γ-point phonons, permittivity and Born charges with their ground state (32 atoms, 24 k-points, further k-points of its own for the field's response): 1.7 min on 16 vCPUs (AMD EPYC).", "pydefect, finite-size charge corrections, 12 runs: 2 to 9 s each on 4 vCPUs (AMD EPYC), summing to 41 s.", "Its runs, timed or not, include those on the perfect crystal, and any on an element, but not those behind its hull of competing phases."]}}